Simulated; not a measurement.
{"material": "amorphous Tb₀.₈Si₀.₂O₀.₉₇N₀.₄₂ on monolayer MoS₂", "family": "amorphous insulators on monolayer channels", "design": {"channel": "MoS2", "host": "Tb", "guest": "Si", "share": 0.2, "nitrogen": 0.3}, "what": "one periodic stack of amorphous Tb₀.₈Si₀.₂O₀.₉₇N₀.₄₂ and monolayer MoS₂, with two interfaces", "formula": "Mo12Tb40H8N22O51S24Si10", "method": "A stack is periodic, with one perfect trigonal prismatic sheet of 12 formula units between the two faces of a film of the insulator. The film was melted and quenched alone by the learned potential PET-MAD, with every mass set to 25 u, and four hydrogens on each face, which extra anions balance (two H₂O in an oxide). Restraints kept it within 21 Å, the anions apart, and each hydrogen on an anion near its face. That potential, with D3's dispersion, laid the sheet on the film and set the stack's height. Then r²SCAN+rVV10 relaxed its atoms for up to about eight steps at Γ, and r²SCAN at one other k-point lined up the sheet and the film's middle by the potentials at their atoms. The insulator's edges are medians over 6 cells of the glass alone, which PET-MAD quenched and r²SCAN relaxed. They are from PBE0 with 1/ε∞ of exact exchange, in one snapshot of PET-MAD's zero-point and 300 K vibrations. The sheet is cut from the 2H crystal, as r²SCAN+rVV10 relaxes that. Its edges are the free sheet's in HSE06, each moved as spin–orbit coupling moves r²SCAN's. The code is our DFT code, but for the crystal, the spin–orbit shifts and the glass's ε∞, which are VASP's.", "check_against_measurements": {"summary": "This method failed its check, against 20 barriers for holes by photoemission on MoS₂ and WS₂ of one or more layers. A change of insulator was 1.31 eV off (root mean square), where 0.5 was allowed and predicting no change gives 1.28. The values were 1.0 eV off, and the worst, one each of TiO₂ and ZnO, 2.5 eV. Three changes of channel on silica were 0.95 eV off, against 0.57. Six conduction edges by internal photoemission were from 0.4 eV too low to 1.4 eV too high. These figures are from before hydrogen was tethered to the anions in the melt. The channel's gap, which the barrier for electrons subtracts, is unchecked, as are the density, the permittivity and the bonds.", "properties": {}}, "known_limit": "Where our DFT code holds a lanthanide's 4f shell in the core, it uses pslibrary's PAW files with an added f projector. That projector was set by agreement with VASP, so a repeat in VASP isn't wholly independent.", "caveats": ["The barriers rest on the dipoles of the film's faces, which the potential and the assumed amount of hydrogen set, and the standard errors leave that out. The potential feels no long-range field, and nothing keeps a film unpolarised. So a stack's barriers are for the film's middle, between faces whose own can differ by 2 eV. An insulator that is grown on a sheet may meet it quite differently, and its screening of the sheet's gap isn't included.", "A stack has a gap if r²SCAN gives it over 0.3 eV at its one k-point. The others are averaged in, and the mean is unsound if they are the majority.", "The learned potential treated Tb as Y. DFT has Tb with its 4f shell in the core, so the edges leave out any 4f levels.", "By our own rule, a cell is partly crystallised if its cations' strongest Bragg peak is over half a perfect crystal's. Glassy ones have 0.15 to 0.4 of it, and some lie between.", "The hybrid's gaps of these glasses can miss those of real films by about 2 eV either way. Silica's is 9.9 eV against a measured 8.9 (Afanas'ev and Stesmans, 2000).", "The quick quench leaves defects in some films, such as molecules of water, or silicon with under four anions."], "this_stack": {"electron_barrier_ev": 2.618, "hole_barrier_ev": -0.537, "r2scan_gap_at_one_k_point_ev": 0.598}, "mean_of_all_stacks": {"electron_barrier_ev": null, "hole_barrier_ev": null, "percent_with_a_gap": 25.0}, "partly_crystallised": false, "strongest_bragg_peak_of_the_cations": 0.217, "closest_pair_across_without_hydrogen": {"atoms": "S–O", "angstrom": 2.76}, "hydrogens_on_no_anion": 0, "oxygens_with_two_or_more_hydrogens": 0, "silicons_with_under_four_anions": 0, "quench_ps": 14.4, "structure_from_learned_potential": {"lattice_angstrom": [[11.0, 0.0, 0.0], [-5.5, 9.526, 0.0], [0.0, 0.0, 25.48]], "sites_fractional": [["Mo", 0.1907, 0.6895, 0.0734], ["S", 0.8581, 0.3543, 0.013], ["S", 0.858, 0.3578, 0.1345], ["Mo", 0.3573, 0.0231, 0.073], ["S", 0.0247, 0.6891, 0.0121], ["S", 0.0231, 0.6896, 0.1337], ["Mo", 0.1909, 0.1887, 0.0728], ["S", 0.8576, 0.8576, 0.0125], ["S", 0.8603, 0.8548, 0.1341], ["Mo", 0.3577, 0.5221, 0.0722], ["S", 0.0203, 0.186, 0.0137], ["S", 0.0259, 0.1903, 0.1349], ["Mo", 0.5257, 0.8565, 0.0746], ["S", 0.1894, 0.522, 0.0122], ["S", 0.192, 0.5227, 0.1338], ["Mo", 0.5247, 0.3567, 0.0729], ["S", 0.1914, 0.0224, 0.0114], ["S", 0.1894, 0.0208, 0.1332], ["Mo", 0.6919, 0.6894, 0.0731], ["S", 0.358, 0.3558, 0.011], ["S", 0.3584, 0.3579, 0.1329], ["Mo", 0.8577, 0.0216, 0.0753], ["S", 0.5253, 0.6914, 0.0123], ["S", 0.523, 0.6871, 0.1345], ["Mo", 0.6911, 0.1884, 0.0746], ["S", 0.3596, 0.8563, 0.0127], ["S", 0.3586, 0.8588, 0.1343], ["Mo", 0.8577, 0.523, 0.073], ["S", 0.5256, 0.1889, 0.0125], ["S", 0.5227, 0.1902, 0.1345], ["Mo", 0.0244, 0.8556, 0.0723], ["S", 0.6918, 0.5229, 0.0118], ["S", 0.6913, 0.5231, 0.1342], ["Mo", 0.024, 0.3551, 0.0739], ["S", 0.6931, 0.0217, 0.015], ["S", 0.6912, 0.0226, 0.1367], ["O", 0.2599, 0.9365, 0.5217], ["O", 0.1959, 0.4797, 0.8255], ["Si", 0.4939, 0.7082, 0.5754], ["Tb", 0.6041, 0.1238, 0.3832], ["O", 0.6304, 0.9515, 0.4213], ["O", 0.2097, 0.7094, 0.2382], ["Tb", 0.7549, 0.836, 0.6607], ["O", 0.4945, 0.5265, 0.7967], ["Tb", 0.2828, 0.3341, 0.8356], ["Si", 0.9452, 0.3976, 0.58], ["N", 0.1848, 0.1112, 0.8499], ["N", 0.9292, 0.4543, 0.5219], ["O", 0.4706, 0.6822, 0.6407], ["Tb", 0.3957, 0.98, 0.5989], ["Tb", 0.0986, 0.9694, 0.584], ["N", 0.6824, 0.4061, 0.2657], ["Tb", 0.2413, 0.5164, 0.6163], ["Tb", 0.7708, 0.635, 0.2884], ["O", 0.2013, 0.3601, 0.2379], ["N", 0.4625, 0.2721, 0.4931], ["N", 0.6498, 0.8135, 0.7393], ["Tb", 0.8748, 0.6976, 0.414], ["O", 0.8705, 0.8165, 0.8176], ["O", 0.9507, 0.7751, 0.5428], ["Tb", 0.7133, 0.2901, 0.8047], ["O", 0.644, 0.4571, 0.5816], ["N", 0.4139, 0.7514, 0.3159], ["Tb", 0.4599, 0.9011, 0.482], ["Tb", 0.3187, 0.5413, 0.4793], ["N", 0.9376, 0.1808, 0.3546], ["Tb", 0.7648, 0.0486, 0.5666], ["O", 0.1475, 0.3073, 0.908], ["O", 0.3717, 0.7158, 0.4298], ["Si", 0.0385, 0.2044, 0.6338], ["O", 0.7703, 0.3332, 0.8916], ["Tb", 0.0682, 0.4012, 0.7522], ["Tb", 0.5664, 0.9692, 0.7347], ["O", 0.3693, 0.7737, 0.7563], ["N", 0.6135, 0.1221, 0.2877], ["Tb", 0.2836, 0.0822, 0.4603], ["O", 0.1713, 0.1724, 0.5298], ["O", 0.3147, 0.1916, 0.2238], ["O", 0.063, 0.6641, 0.4363], ["N", 0.1155, 0.4706, 0.347], ["O", 0.4417, 0.2695, 0.7858], ["O", 0.9712, 0.7496, 0.3329], ["Si", 0.5473, 0.4297, 0.7611], ["Tb", 0.2959, 0.1992, 0.7002], ["O", 0.4821, 0.2326, 0.3728], ["Tb", 0.6532, 0.7494, 0.8196], ["N", 0.034, 0.0626, 0.2544], ["O", 0.8192, 0.3473, 0.3452], ["O", 0.1713, 0.8288, 0.6188], ["Tb", 0.243, 0.7583, 0.3758], ["O", 0.2492, 0.2272, 0.3149], ["O", 0.7818, 0.8842, 0.3459], ["N", 0.96, 0.0311, 0.6298], ["N", 0.1106, 0.3467, 0.466], ["Tb", 0.9496, 0.4221, 0.4382], ["N", 0.0243, 0.2888, 0.5763], ["Tb", 0.5484, 0.4128, 0.4199], ["O", 0.9104, 0.0899, 0.5022], ["O", 0.2219, 0.5481, 0.6959], ["Tb", 0.0979, 0.6968, 0.5399], ["Tb", 0.7256, 0.6637, 0.5291], ["Tb", 0.9133, 0.6943, 0.7614], ["Tb", 0.1069, 0.9765, 0.3259], ["O", 0.3262, 0.134, 0.6186], ["O", 0.0791, 0.6042, 0.8916], ["O", 0.0688, 0.6253, 0.7666], ["Tb", 0.2483, 0.6954, 0.8293], ["Tb", 0.4358, 0.618, 0.7223], ["N", 0.6697, 0.819, 0.5714], ["Tb", 0.3207, 0.0447, 0.8156], ["Tb", 0.7071, 0.4633, 0.6634], ["O", 0.7086, 0.041, 0.6557], ["N", 0.3598, 0.7364, 0.5518], ["O", 0.6072, 0.0392, 0.9146], ["N", 0.8977, 0.2989, 0.2627], ["O", 0.0583, 0.541, 0.6109], ["N", 0.7894, 0.3023, 0.6132], ["O", 0.1006, 0.0547, 0.4066], ["Tb", 0.0298, 0.0322, 0.792], ["N", 0.4943, 0.4228, 0.6974], ["N", 0.4404, 0.5431, 0.5497], ["O", 0.5115, 0.8093, 0.8565], ["O", 0.8348, 0.6888, 0.6784], ["O", 0.2083, 0.299, 0.6433], ["Tb", 0.6804, 0.3151, 0.5215], ["Si", 0.743, 0.2989, 0.2814], ["O", 0.3734, 0.9662, 0.4186], ["Tb", 0.4152, 0.9072, 0.2619], ["Si", 0.1976, 0.2167, 0.2517], ["O", 0.3931, 0.4809, 0.4095], ["O", 0.1665, 0.259, 0.7574], ["O", 0.3397, 0.8996, 0.8721], ["Tb", 0.2484, 0.5542, 0.2744], ["O", 0.2921, 0.9602, 0.3107], ["O", 0.9094, 0.2908, 0.8126], ["O", 0.6725, 0.5944, 0.3629], ["Si", 0.5099, 0.957, 0.8637], ["Tb", 0.5592, 0.7358, 0.3775], ["O", 0.7317, 0.2535, 0.4464], ["N", 0.1574, 0.9503, 0.7479], ["O", 0.7269, 0.7942, 0.2473], ["Tb", 0.8164, 0.0264, 0.2833], ["Tb", 0.2119, 0.7906, 0.7023], ["O", 0.7236, 0.2407, 0.7175], ["Tb", 0.4595, 0.2285, 0.2878], ["Tb", 0.0006, 0.3796, 0.8875], ["Si", 0.9602, 0.3315, 0.3276], ["N", 0.5534, 0.0655, 0.8113], ["Tb", 0.173, 0.3005, 0.3832], ["Si", 0.0614, 0.2297, 0.5154], ["O", 0.5841, 0.0671, 0.5428], ["O", 0.9581, 0.2558, 0.679], ["O", 0.4159, 0.9679, 0.6814], ["Si", 0.7892, 0.2104, 0.6663], ["Tb", 0.4055, 0.3291, 0.5683], ["O", 0.7627, 0.7861, 0.4529], ["O", 0.7431, 0.5226, 0.4661], ["N", 0.7183, 0.4834, 0.7677], ["Tb", 0.8552, 0.0066, 0.4199], ["H", 0.9495, 0.3258, 0.2281], ["H", 0.7005, 0.7771, 0.2108], ["H", 0.1441, 0.6999, 0.2112], ["H", 0.0139, 0.0056, 0.2207], ["H", 0.744, 0.3792, 0.9176], ["H", 0.6576, 0.1411, 0.9117], ["H", 0.0676, 0.6588, 0.9187], ["H", 0.1298, 0.2146, 0.9172]]}, "structure_after_r2scan": {"lattice_angstrom": [[11.0, 0.0, 0.0], [-5.5, 9.526, 0.0], [0.0, 0.0, 25.48]], "sites_fractional": [["Mo", 0.2268, 0.6965, 0.0711], ["S", 0.8942, 0.3608, 0.0102], ["S", 0.8934, 0.3645, 0.1322], ["Mo", 0.3926, 0.0295, 0.0711], ["S", 0.06, 0.6972, 0.0097], ["S", 0.0573, 0.6963, 0.1308], ["Mo", 0.2272, 0.1959, 0.0713], ["S", 0.8921, 0.8648, 0.0098], ["S", 0.8935, 0.8601, 0.1327], ["Mo", 0.3925, 0.5293, 0.0704], ["S", 0.0571, 0.1925, 0.0119], ["S", 0.0618, 0.197, 0.133], ["Mo", 0.5603, 0.8638, 0.0719], ["S", 0.2254, 0.5293, 0.0094], ["S", 0.2277, 0.5311, 0.1323], ["Mo", 0.5593, 0.3634, 0.0714], ["S", 0.2273, 0.0305, 0.0089], ["S", 0.2247, 0.0275, 0.1318], ["Mo", 0.7264, 0.6957, 0.0708], ["S", 0.3926, 0.3622, 0.0093], ["S", 0.3931, 0.3645, 0.1322], ["Mo", 0.8927, 0.0287, 0.0734], ["S", 0.5601, 0.6979, 0.0097], ["S", 0.5591, 0.6947, 0.1321], ["Mo", 0.726, 0.1954, 0.0721], ["S", 0.3941, 0.8632, 0.0101], ["S", 0.3931, 0.8637, 0.1331], ["Mo", 0.8917, 0.529, 0.0703], ["S", 0.56, 0.1964, 0.0105], ["S", 0.5584, 0.1965, 0.1332], ["Mo", 0.0597, 0.8639, 0.07], ["S", 0.725, 0.5288, 0.0091], ["S", 0.7265, 0.5297, 0.1324], ["Mo", 0.061, 0.3629, 0.0717], ["S", 0.7288, 0.0296, 0.0117], ["S", 0.7256, 0.0294, 0.1347], ["O", 0.2577, 0.9376, 0.5201], ["O", 0.1811, 0.4763, 0.8268], ["Si", 0.4863, 0.7088, 0.5757], ["Tb", 0.5914, 0.1194, 0.382], ["O", 0.6205, 0.9444, 0.4143], ["O", 0.1983, 0.7084, 0.2365], ["Tb", 0.748, 0.8344, 0.6621], ["O", 0.4809, 0.5234, 0.7968], ["Tb", 0.274, 0.3351, 0.8343], ["Si", 0.9355, 0.3947, 0.5805], ["N", 0.1675, 0.1094, 0.8513], ["N", 0.919, 0.4503, 0.5222], ["O", 0.4605, 0.6805, 0.6409], ["Tb", 0.3874, 0.9774, 0.5991], ["Tb", 0.0903, 0.97, 0.5818], ["N", 0.669, 0.4045, 0.2653], ["Tb", 0.2301, 0.5164, 0.617], ["Tb", 0.7763, 0.6341, 0.2918], ["O", 0.1911, 0.3603, 0.2346], ["N", 0.4574, 0.2771, 0.4937], ["N", 0.6409, 0.8103, 0.7411], ["Tb", 0.8714, 0.7068, 0.4171], ["O", 0.8619, 0.8181, 0.8196], ["O", 0.9423, 0.778, 0.5369], ["Tb", 0.7047, 0.2889, 0.8072], ["O", 0.6376, 0.4562, 0.5831], ["N", 0.4058, 0.747, 0.314], ["Tb", 0.4474, 0.8986, 0.4814], ["Tb", 0.3067, 0.5396, 0.4804], ["N", 0.9206, 0.179, 0.3565], ["Tb", 0.7563, 0.0499, 0.5687], ["O", 0.143, 0.3049, 0.9107], ["O", 0.3595, 0.7122, 0.4287], ["Si", 0.033, 0.204, 0.6345], ["O", 0.7619, 0.3262, 0.895], ["Tb", 0.0541, 0.3995, 0.7521], ["Tb", 0.5551, 0.9656, 0.7367], ["O", 0.3584, 0.7714, 0.7561], ["N", 0.5999, 0.121, 0.2869], ["Tb", 0.2813, 0.0873, 0.4585], ["O", 0.1665, 0.1753, 0.5302], ["O", 0.3024, 0.1911, 0.2214], ["O", 0.0593, 0.6669, 0.4404], ["N", 0.1011, 0.4686, 0.3475], ["O", 0.4314, 0.2679, 0.7885], ["O", 0.983, 0.7382, 0.3375], ["Si", 0.5378, 0.4272, 0.7629], ["Tb", 0.2879, 0.1946, 0.7003], ["O", 0.4602, 0.2257, 0.3747], ["Tb", 0.6427, 0.7431, 0.8215], ["N", 0.0208, 0.0637, 0.2522], ["O", 0.8044, 0.3461, 0.3439], ["O", 0.1601, 0.8276, 0.6175], ["Tb", 0.2211, 0.7563, 0.375], ["O", 0.2331, 0.2254, 0.3128], ["O", 0.8384, 0.892, 0.3463], ["N", 0.9553, 0.0304, 0.6322], ["N", 0.0979, 0.3424, 0.4662], ["Tb", 0.937, 0.422, 0.4383], ["N", 0.0171, 0.2875, 0.5769], ["Tb", 0.5443, 0.4133, 0.4199], ["O", 0.9037, 0.0832, 0.5045], ["O", 0.211, 0.55, 0.6966], ["Tb", 0.0878, 0.6948, 0.538], ["Tb", 0.711, 0.6588, 0.5297], ["Tb", 0.9038, 0.6935, 0.7635], ["Tb", 0.082, 0.9725, 0.3279], ["O", 0.3155, 0.1304, 0.6183], ["O", 0.0664, 0.5985, 0.8928], ["O", 0.0572, 0.619, 0.7679], ["Tb", 0.2373, 0.6944, 0.8295], ["Tb", 0.4258, 0.614, 0.7225], ["N", 0.6624, 0.8202, 0.573], ["Tb", 0.3076, 0.0434, 0.8184], ["Tb", 0.7013, 0.4579, 0.6651], ["O", 0.6989, 0.0408, 0.6589], ["N", 0.3503, 0.7352, 0.5524], ["O", 0.5953, 0.0344, 0.9178], ["N", 0.8864, 0.2975, 0.2629], ["O", 0.0453, 0.5389, 0.6118], ["N", 0.779, 0.2958, 0.6128], ["O", 0.0955, 0.0622, 0.4082], ["Tb", 0.0157, 0.0317, 0.7913], ["N", 0.4881, 0.4173, 0.6987], ["N", 0.4387, 0.5467, 0.5486], ["O", 0.4995, 0.8061, 0.8575], ["O", 0.826, 0.6847, 0.6799], ["O", 0.2025, 0.3005, 0.6443], ["Tb", 0.6707, 0.3103, 0.5225], ["Si", 0.7295, 0.2963, 0.2803], ["O", 0.3628, 0.9628, 0.4168], ["Tb", 0.4049, 0.9056, 0.2624], ["Si", 0.1849, 0.2155, 0.2496], ["O", 0.3868, 0.4827, 0.4094], ["O", 0.1594, 0.2618, 0.7574], ["O", 0.3289, 0.8974, 0.8752], ["Tb", 0.2326, 0.551, 0.2746], ["O", 0.2799, 0.9614, 0.3092], ["O", 0.8975, 0.2788, 0.8141], ["O", 0.6701, 0.5983, 0.3636], ["Si", 0.4986, 0.9538, 0.8659], ["Tb", 0.5396, 0.7227, 0.3804], ["O", 0.719, 0.2483, 0.4457], ["N", 0.1457, 0.947, 0.7508], ["O", 0.7214, 0.7877, 0.2514], ["Tb", 0.8098, 0.0213, 0.2875], ["Tb", 0.1994, 0.789, 0.7022], ["O", 0.7261, 0.2553, 0.718], ["Tb", 0.4412, 0.2207, 0.2886], ["Tb", 0.9946, 0.3744, 0.8872], ["Si", 0.9457, 0.3294, 0.3282], ["N", 0.5435, 0.0632, 0.8137], ["Tb", 0.1635, 0.3003, 0.384], ["Si", 0.053, 0.2277, 0.5161], ["O", 0.5768, 0.0658, 0.5417], ["O", 0.9509, 0.2551, 0.6788], ["O", 0.4038, 0.9713, 0.6834], ["Si", 0.782, 0.2109, 0.6673], ["Tb", 0.3993, 0.3304, 0.5695], ["O", 0.7327, 0.7768, 0.4521], ["O", 0.7435, 0.5226, 0.4648], ["N", 0.7078, 0.4857, 0.7734], ["Tb", 0.8469, 0.0056, 0.4219], ["H", 0.9391, 0.3175, 0.2287], ["H", 0.6674, 0.7585, 0.2194], ["H", 0.1258, 0.701, 0.2133], ["H", 0.9969, 0.0034, 0.2192], ["H", 0.7394, 0.3791, 0.9192], ["H", 0.6483, 0.1363, 0.9136], ["H", 0.0514, 0.6557, 0.9175], ["H", 0.1257, 0.2084, 0.9093]]}, "definitions": "The barrier for holes is the channel's valence edge less the insulator's, and that for electrons is the insulator's conduction edge less the channel's. By our own rule, the glass's valence edge passes over one filled level for every 20 anions, which in oxides usually puts it 0.2 to 0.7 eV under the highest, and with nitrogen can put it further. Its conduction edge passes over up to as many empty levels that are spread over fewer than ten atoms.", "notes_on_the_results": {"why_null": "Most of this design's stacks have no gap, so charge can cross their interfaces and pin the line-up. The mean barriers are left null, as are those of each stack with no gap."}, "run_times": ["r²SCAN and HSE06 on the channel in our DFT code, 2 runs (3 to 12 atoms): 8 to 30 s each on 16 vCPUs (AMD EPYC, Intel Xeon).", "melt, quench and vibrations of the glass with PET-MAD, 6 runs (103 atoms): 1,959 to 2,384 s each on 4 vCPUs (AMD EPYC).", "r²SCAN relaxation of the glass in our DFT code, 6 runs (103 atoms): 159 to 910 s each on 16 vCPUs (AMD EPYC, Intel Xeon).", "levels of the glass in our DFT code, once with HSE06 and twice with dielectric-dependent PBE0, 6 runs (103 atoms): 219 to 368 s each on 16 vCPUs (AMD EPYC).", "melt and quench of the film with PET-MAD, 16 runs (131 atoms): 889 to 2,569 s each on 4 vCPUs (AMD EPYC, Intel Xeon).", "relaxation of the sheet on the film with PET-MAD and D3, 16 runs (167 atoms): 389 to 765 s each on 4 vCPUs (AMD EPYC).", "r²SCAN+rVV10 relaxation of the stack in our DFT code, 16 runs (167 atoms): 89 to 169 s each on 16 vCPUs (AMD EPYC, Intel Xeon)."]}